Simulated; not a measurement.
{"film": "amorphous In₂O₃", "defect": "one added H", "series": "Added H atoms in amorphous In₂O₃, from site to site", "method": "Plane-wave PAW DFT in our DFT code, at the one k-point (¼, ¼, ¼) and at the film's own fixed lattice. r²SCAN found the structures, with the middle of a smooth cutoff at 330 eV in the searches and then at 540 eV. HSE06, DD-PBE0 and HISS are single points at those structures, at 510 eV. DD-PBE0 has 1/ε∞ = 0.243 of exact exchange, by the film's calculated ε∞, and HISS is a double range-separated hybrid. An even number of electrons was relaxed without spin, and then tested for a lower magnetic state in r²SCAN, but in the hybrids only at saddles with a narrow gap. \"HSE06, relaxed\" is no single point, but has each structure converged again in HSE06. At each charge DFT relaxed starting structures about the site, and for a full shell that stayed there a learned potential proposed more. The lowest form at the site was taken, which needn't be the lowest in the cell. Where hops were searched, it then settled, step by step, into any lower minimum that it reaches with its electrons kept, either over less than 0.2 eV or, if that minimum is no hop away, by a way no higher than its lowest hop. Values are for the settled form unless they say otherwise. H was searched throughout one sphere, of radius 3.5 Å about an O, so its forms lie at different places. At +1 it's a hydroxyl. At −1 it was searched as H⁻ on metal, and separately as a hydroxyl beside two electrons that metals trap within 4.2 Å of the H, and a level takes the lower of those in each method unless it says otherwise. That second search mostly began by drawing two metals together as the O between them made way. It had no learned potential, hops or settling, so how fast its form arises is unknown, and charge 0 wasn't started from it. A formation energy has the Fermi level at the conduction edge, counts O from ½O₂ and H from ½H₂ at rest, and has Kumagai and Oba's correction for a charge's images. A level (q/q′) is the Fermi level at which those charges tie. Levels are counted from the same method's conduction edge in the perfect cell, with its atoms at rest, so a negative one is in the gap and a positive one in the band. That edge is at Γ, from a 2×2×2 mesh. Electrons that spread over more than a quarter of the atoms are the band's, and give no value. Atoms' shares and charges, lengths and harmonic wavenumbers are r²SCAN's. A free energy adds the ideal gas and three modes for each atom that comes or goes, and no other change in the film's vibrations or edges. To see whether the glass itself had relaxed, each full shell's form was undone, with any missing O put back in the best of up to 25 holes. A form one hop away wasn't, and may include such a gain. It's the end of one of the lowest few hops, and others may end lower. In, Ga and Zn count as bonded to O within 2.65, 2.35 and 2.5 Å, and to H within 2.45, 2.2 and 2.25. A bond to O is broken or made if it passes that by 0.15 Å on both sides. Coordinates are in Å from the O, the vacant site, the H or the middle of two H.", "film's_making": "The film is modelled by 7 cubic, periodic and stoichiometric cells of 180 atoms, with no surface and no hydrogen of their own. A learned potential cooled each from a melt, at 30 K/ps from 1,900 to 700 K, at no pressure. Most compositions were cooled more slowly, but those like this one then tend to crystallise. 5 more of this film's cells were dropped for beginning to crystallise. r²SCAN relaxed the cells to zero pressure, though a cube keeps a shear stress of about 1 GPa, and aged them: it put a vacancy (neutral, and +2) or a proton at each O, or a hydride beside each metal atom, relaxed, undid that and relaxed again, and kept any form that was over 0.04 eV lower with no O–O or metal–metal bond. A wider search can still find lower ones. A sputtered or ALD film isn't made so, and its structure may differ.", "known_errors": "At 34 sites r²SCAN's search was repeated with twice the effort and another seed. Of their 60 forms, 49 kept their energy within 0.05 eV. Seven came out lower, by up to 0.4 eV (about 30% of r²SCAN's gap), and four higher, by up to 0.75. Forms in five compositions were relaxed again in cells eight times as large, in r²SCAN at the lower cutoff and with no new search. Some bare vacancies then gave their electrons to the band, and fell by 0.4 to 1.5 eV (30% of r²SCAN's gap or more), so the small cell can hold forms that a film wouldn't. They were all three neutral ones whose filled level lay within 0.3 eV of the conduction edge, three of 13 from there to 0.7, and seven of nine at +1 within 0.6, but none of 13 deeper forms. With electrons kept at the defect, 39 levels moved by 0.05 eV (root mean square; 4% of that gap), and 81 formation energies by 0.06, but 20 others, in which more than five atoms move over 0.5 Å, by 0.18 (15%). At the same structures, 16 r²SCAN levels differed in VASP by 0.04 eV, and 40 formation energies by 0.07 (root mean squares; 3 and 5% of the gap). From each method's conduction edge, 29 levels lay on average 0.57 eV higher in r²SCAN than in the RPA with G₀W₀'s edge, and 0.40 higher in HSE06 (19 and 14% of G₀W₀'s gap). DD-PBE0's and HISS's differed from the RPA's by 2 and 5% of it (root mean squares), though their gaps are 17% wider. Those tests were made before the hydroxyl was searched at −1. With about twice the starts its energy stayed within 0.05 eV at 17 of 24 sites, fell at six, by up to 0.3 eV (about 25% of r²SCAN's gap), and rose at one, by 0.4. A site then also starts from the whole cell's other minima, which lowered about one in eight, by a median of 0.3 eV and up to 1.2. Others may be missed by as much. In cells eight times as large, 20 forms with two electrons trapped beside one H were relaxed again too. Five of the nine whose filled level lay over r²SCAN's conduction edge or within 0.3 eV of it gave them to the band, but none of 11 deeper ones. With their electrons kept, their levels moved by 0.05 eV (root mean square; 3% of r²SCAN's gap). With the hydroxyl, 13 r²SCAN levels differed in VASP by 0.02 eV (2% of the gap), and 11 lay on average 0.57 eV over the RPA's, HSE06's 0.36 over, DD-PBE0's 0.04 under and HISS's 0.06 over (19, 12, 1 and 2% of G₀W₀'s gap). The correction for images puts its whole charge at the H, which by a model of two point charges lowers its level by about 0.02 eV.", "lab_check": "We found no measured thermodynamic level or formation energy of this defect in an amorphous film, so those and their trends with composition are unchecked. r²SCAN and HSE06 make H a shallow donor in crystalline ZnO, In₂O₃ and β-Ga₂O₃, as H or muonium is observed to be, while DD-PBE0 and HISS put its (+1/−1) level 0.3 eV under β-Ga₂O₃'s conduction edge. In dense amorphous InGaZnO₄ each method makes the lowest H⁺ stabler than the lowest H⁻ up to the conduction edge, in all eight cells, and in HSE06 no neutral atom was stable at any of 58 sites, as measured carriers and muons imply. A hydroxyl beside two trapped electrons, which was searched after that check, is stabler than the cell's lowest H⁺ at the edge in one of them in DD-PBE0 and HISS, and in none in r²SCAN or HSE06. With no bar set, H⁻'s filled level there (at the 50 or so sites where it stood out from the valence band) was on average 27% shallower in HSE06 than a measured state that grows with H but may be OH's, and 3 to 6% deeper in HISS and DD-PBE0. Five of hydrogen's harmonic wavenumbers in crystalline ZnO and In₂O₃ were 5.3% from measured ones in r²SCAN (root mean square, with the stretches' anharmonicity taken out), which just misses our bar of 5%. HSE06's gap of amorphous InGaZnO₄ is 21% under measured ones, and DD-PBE0's and HISS's are 8 to 9% over.", "cell": {"atoms": "In72 O108", "side_Å": 13.45, "film's_density_g/cm³": 6.77}, "site": "cell 6, site 78, an O that was chosen at random, apart from its cell's others", "cell's_gap_eV": {"r²SCAN": 0.92, "HSE06": 1.88, "DD-PBE0": 2.5, "HISS": 2.83, "HSE06, relaxed": 1.95}, "calculated_static_permittivity_in_the_correction": 15.9, "charges": [{"charge": "+1", "starting_structures": "56, of which 18 went to another place or bonding", "hydrogen_is": "a hydroxyl", "hydrogen": [{"nearest_O_Å": 0.992, "next_O_Å": 1.74, "between_those_O_Å": 2.7, "nearest_O's_metals": "In at 2.15 Å (6 O), In at 2.25 Å (6 O), In at 2.27 Å (6 O)", "Bader_charge_e": 0.6}], "from_the_chosen_site_Å": 2.72, "film's_change": {"furthest_move": "O by 0.28 Å"}, "atoms_within_3.5_Å_xyz": "H 0.00 0.00 0.00; O -0.32 0.82 0.47; O 0.43 -1.64 -0.36; In 0.71 0.69 2.35; In -1.59 -1.91 0.66; O -1.48 -0.11 -2.15; In -2.25 1.17 -0.62; O 1.38 1.18 -1.89; In 2.14 -0.69 -1.43; O -0.32 -1.41 2.27; In 0.67 2.67 -0.40; O -3.08 -0.48 0.61; In 1.57 -2.41 1.40; O 2.01 2.23 1.27; In -0.28 -2.56 -2.24; O 2.41 -0.60 2.36; O -1.17 3.06 -1.19", "H's_wavenumbers_cm⁻¹": [3174, 1111, 974], "formation_energy_eV": {"r²SCAN": -1.14, "HSE06": -1.07, "DD-PBE0": -0.8, "HISS": -0.75, "HSE06, relaxed": -1.05}, "of_which_the_images'_correction_in_r²SCAN_eV": 0.09, "to_add_for_a_free_energy_eV": {"for its H, against 0.05 bar of H₂": {"100 °C": 0.44, "250 °C": 0.57}}}, {"charge": "0", "searched_without": "any start from the hydroxyl beside trapped electrons, which with one electron may be a form too, and the lowest", "starting_structures": "2, of which 1 trapped their charge elsewhere in the film and 1 gave electrons to the conduction band", "no_form": "r²SCAN found none here, and the hybrids weren't tried."}, {"charge": "−1", "searched_as": "H⁻ on metal", "starting_structures": "45, of which 6 went to another place or bonding and 17 gave electrons to the conduction band", "hydrogen_is": "H on metal", "hydrogen": [{"nearest_O_Å": 2.565, "its_metals": "In at 2.05 Å (4 O), In at 2.08 Å (5 O), In at 2.44 Å (5 O)", "Bader_charge_e": -0.53}], "from_the_chosen_site_Å": 2.68, "film's_change": {"furthest_move": "O by 1.22 Å", "move_over_0.5_Å": "4 O and 1 In", "bonds_broken": "2 In–O", "bonds_made": "1 In–O"}, "atoms_within_3.5_Å_xyz": "H 0.00 0.00 0.00; In -1.08 0.07 1.73; In 1.79 -0.91 0.54; In -1.11 1.78 -1.25; O -2.28 1.13 0.33; O 0.69 -0.89 2.39; O 0.46 -2.63 0.33; O 2.33 -0.48 -1.46; O 0.28 2.78 0.17; In -1.48 -2.36 -0.49; O -0.51 0.55 -2.98; O -2.22 -1.67 1.37; O 2.88 0.96 0.84; In 1.03 -0.83 -3.06; O -0.10 -2.51 -2.23; O -2.80 -1.16 -1.61", "H's_wavenumbers_cm⁻¹": [1090, 947, 623], "highest_filled_Kohn–Sham_level_with_over_8%_on_H,_where_near_or_over_the_valence_edge_eV": {"r²SCAN": -1.04, "HSE06": -1.84, "DD-PBE0": -2.46, "HISS": -2.66, "HSE06, relaxed": -1.88}, "formation_energy_eV": {"r²SCAN": 1.51, "HSE06": 1.31, "DD-PBE0": 1.03, "HISS": 0.81, "HSE06, relaxed": 1.29}, "of_which_the_images'_correction_in_r²SCAN_eV": 0.08, "a_lower_form_one_hop_away": {"hop": "H moves among the metals", "barrier_in_r²SCAN_eV": 1.22, "formation_energy_eV": {"r²SCAN": 1.32, "HSE06": 1.18, "DD-PBE0": 0.9, "HISS": 0.72, "HSE06, relaxed": 1.15}}, "to_add_for_a_free_energy_eV": {"for its H, against 0.05 bar of H₂": {"100 °C": 0.28}}}, {"charge": "−1", "searched_as": "a hydroxyl beside two trapped electrons", "starting_structures": "85, of which 72 gave electrons to the conduction band, 3 went to another place or bonding and 1 trapped their charge elsewhere in the film, but the structure given came from a search of the whole cell, whose runs are in that one's record", "hydrogen_is": "a hydroxyl", "hydrogen": [{"nearest_O_Å": 0.988, "next_O_Å": 1.75, "between_those_O_Å": 2.71, "nearest_O's_metals": "In at 2.21 Å (5 O), In at 2.30 Å (5 O), In at 2.37 Å (6 O)", "Bader_charge_e": 0.59}], "trapped_electrons": {"of_the_highest_filled_level": "In with 3 O has 21% (and gains 0.72 e), In with 5 O has 12% (and gains 0.34 e)", "closest_of_those_metals": "In–In at 3.00 Å, against 3.89 in the perfect film"}, "from_the_chosen_site_Å": 3.38, "film's_change": {"furthest_move": "O by 2.00 Å", "move_over_0.5_Å": "4 O and 1 In", "bonds_broken": "5 In–O", "bonds_made": "4 In–O"}, "atoms_within_3.5_Å_xyz": "H 0.00 0.00 0.00; O 0.05 0.98 0.11; O -0.45 -1.62 -0.48; In -1.53 -0.25 -1.76; In -1.46 -1.60 1.41; In 2.01 1.16 1.30; O 2.56 -0.70 0.54; O -2.74 -0.28 -0.01; O -1.65 0.25 2.41; In -1.01 2.30 1.52; In 1.45 -2.59 0.21; O 2.40 1.81 -0.63; In 0.47 2.70 -1.47; O -0.73 1.45 -2.67; O 0.34 -2.57 2.07; In 2.96 -0.04 -1.63; O 0.71 1.92 2.75", "H's_wavenumbers_cm⁻¹": [3200, 1071, 825], "trapped_electrons'_Kohn–Sham_level_eV": {"r²SCAN": -0.43, "HSE06": -0.96, "DD-PBE0": -1.56, "HISS": -1.5, "HSE06, relaxed": -1.01}, "formation_energy_eV": {"r²SCAN": 0.93, "HSE06": 0.65, "DD-PBE0": 0.37, "HISS": 0.3, "HSE06, relaxed": 0.61}, "of_which_the_images'_correction_in_r²SCAN_eV": 0.05, "to_add_for_a_free_energy_eV": {"for its H, against 0.05 bar of H₂": {"100 °C": 0.43}}}], "level_(+1/−1)_from_the_conduction_edge_eV": {"r²SCAN": 1.04, "HSE06": 0.86, "DD-PBE0": 0.58, "HISS": 0.53, "HSE06, relaxed": 0.83}, "that_level_with_each_form_at_−1_eV": {"searched as H⁻ on metal": {"r²SCAN": 1.33, "HSE06": 1.19, "DD-PBE0": 0.92, "HISS": 0.78, "HSE06, relaxed": 1.17}, "searched as a hydroxyl beside two trapped electrons": {"r²SCAN": 1.04, "HSE06": 0.86, "DD-PBE0": 0.58, "HISS": 0.53, "HSE06, relaxed": 0.83}}, "that_level_with_the_lower_forms_one_hop_away_eV": {"r²SCAN": 1.04, "HSE06": 0.86, "DD-PBE0": 0.58, "HISS": 0.53, "HSE06, relaxed": 0.83}, "stable_charge_at_the_conduction_edge,_before_any_hop": {"r²SCAN": "+1", "HSE06": "+1", "DD-PBE0": "+1", "HISS": "+1", "HSE06, relaxed": "+1"}, "those_methods_agree_on_it": true, "notes": ["In the second form at −1, the film doesn't go back once the defect is undone, but in r²SCAN stays 0.52 eV over where it began."], "note_on_the_runs": "A run of rough relaxations has up to four, with the time of all and the steps of the longest.", "run_times": ["rough r²SCAN relaxations of a search, in our DFT code, 32 runs (180 to 181 atoms): 38 to 584 s each on 8 vCPUs (AMD EPYC).", "relaxations with a learned potential, and not DFT, 2 runs (181 atoms): 8 to 11 s each on one shared H100.", "r²SCAN relaxation and single point, in our DFT code, 4 runs (180 to 181 atoms): 298 to 709 s each on 8 vCPUs (AMD EPYC, Intel Xeon).", "single points in HSE06, DD-PBE0, HISS, with the search for lower states, in our DFT code, 3 runs (180 to 181 atoms): 37 to 45 s each on one H200.", "HSE06 relaxation and single point, in our DFT code, 3 runs (180 to 181 atoms): 21 to 33 s each on one H200.", "r²SCAN force constants by finite differences, in our DFT code, 3 runs (181 atoms): 263 to 715 s each on 8 vCPUs (AMD EPYC).", "the molecule H₂ in each method, in our DFT code (2 atoms): 69 s on one H200.", "rough r²SCAN relaxations of a search, in our DFT code, 24 runs (180 to 181 atoms): 169 to 3,509 s each on 4 vCPUs (AMD EPYC, Intel Xeon).", "single points in HSE06, DD-PBE0, HISS, with the search for lower states, in our DFT code (181 atoms): 47 s on one H100.", "HSE06 relaxation and single point, in our DFT code (181 atoms): 34 s on one H100.", "r²SCAN relaxation and single point, in our DFT code (180 atoms): 14 s on one H200.", "single points in r²SCAN, HSE06, DD-PBE0, HISS, with the search for lower states, in our DFT code (180 atoms): 143 s on one H200.", "single points in HSE06, with the search for lower states, in our DFT code (180 atoms): 47 s on one H200."]}